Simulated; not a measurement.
{"formula": "Mg14NiCrO16", "space_group": "Pmmm", "property": "band gap and magnetic moments under pressure", "method": {"name": "r²SCAN+U (U = 2.4 eV on Ni and 1 eV on Cr), from cells of slightly less and more volume with the shape and atoms relaxed, at 0 K", "program": "dft", "known_error": "In our tests of r²SCAN on nine mostly stiff crystals without moments, the gap's dE/d ln V was on average 1.0 eV from the measured one and its dE/dP 7 meV per GPa, though a soft crystal's error per GPa can be many times that, and those tests say nothing of a magnet's slopes."}, "notes": ["The remaining notes are on the crystal's structure and ground state.", "In our tests on oxides, the gap in r²SCAN with a U missed measured ones by 0.5 eV on average, and was about as often too wide as too narrow.", "r²SCAN+U can choose the wrong magnetic order, or give one to a crystal that really has none."], "caution": "The crystal's structure or ground state is in some doubt; see the notes after the results.", "structure": {"cell": {"a": 4.198, "b": 8.378, "c": 8.522}, "sites": [["Mg", "1a", 0, 0, 0], ["Mg", "1c", 0, 0, 0.5], ["Mg", "2o", 0.5, 0.2513, 0], ["Mg", "2p", 0.5, 0.2497, 0.5], ["Mg", "2s", 0.5, 0, 0.2494], ["Mg", "2t", 0.5, 0.5, 0.2446], ["Mg", "4u", 0, 0.2517, 0.2466], ["Ni", "1e", 0, 0.5, 0], ["Cr", "1g", 0, 0.5, 0.5], ["O", "1b", 0.5, 0, 0], ["O", "1d", 0.5, 0, 0.5], ["O", "1f", 0.5, 0.5, 0], ["O", "1h", 0.5, 0.5, 0.5], ["O", "2m", 0, 0.2454, 0], ["O", "2n", 0, 0.2519, 0.5], ["O", "2q", 0, 0, 0.2516], ["O", "2r", 0, 0.5, 0.2402], ["O", "4v", 0.5, 0.2505, 0.2505]], "relaxed_in": "r²SCAN+U (U = 2.4 eV on Ni and 1 eV on Cr)", "starting_structure": "a calculated one from the Materials Project"}, "values": {"gap_slope_with_pressure_meV_per_GPa": -15.5, "gap_slope_with_log_volume_eV": 2.6, "least_direct_gap_slope_with_log_volume_eV": null, "log_moment_slope_with_log_volume": 0.23, "hydrostatic_bulk_modulus_GPa": 168}, "ground_state": {"method": "r²SCAN+U", "program": "dft", "energy_above_hull_meV_per_atom": 56, "band_gap_eV": 1.16, "magnetic_order": "antiferromagnetic"}, "notes_on_the_results": {"notes": ["With 2% less and more volume (steps of 0.02 in ln V), and the shape and atoms relaxed, in the same magnetic order, the pressure changes by +3.50 and −3.22 GPa, which is a bulk modulus of 168 GPa. Each 1% of volume changes a by 0.31%, b by 0.32% and c by 0.37%.", "The r²SCAN+U gap changes by −52 meV when squeezed and by +52 meV when stretched, so dE/d ln V is 2.60 eV and dE/dP is −15.5 meV per GPa.", "The least direct gap is given no slope, since the cell folds the bands of a smaller one.", "The integral of the spin density's size, which is 0.18 μB per atom, changes by −0.47% when squeezed and by +0.45% when stretched, so d ln m/d ln V is 0.23.", "The remaining notes are on the crystal's structure and ground state.", "The lowest calculated mixture of competing phases rests on the fitted energy of Ni, with which that metal's compounds are usually off by 0.1 eV for each of its atoms, and seldom by over 0.3. Alloys and other metal-rich compounds of Ni are left out in r²SCAN+U, and one of them might lower the mixture."]}, "run_times": {"this_property": ["r²SCAN+U relaxation in a fixed cell, 6 runs (64 atoms, 96 k-points, spin-polarised): from 55 s to 2.1 min (both of those: 3 steps) on 16 vCPUs, summing to 8.8 min.", "r²SCAN+U single point with band energies, 3 runs (64 atoms, 96 k-points, bands at 40 k-points, spin-polarised): 67 s to 3.1 min each on 16 vCPUs, summing to 5.6 min.", "Together these used 3.8 vCPU-hours."]}}